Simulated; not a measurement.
{"formula": "FeIr5Al4", "space_group": "P4/mmm", "property": "electric field gradients and quadrupole couplings", "method": {"name": "r²SCAN", "program": "dft", "known_error": "These runs use the DFT code's usual PAW data, as the ground state did."}, "notes": ["The gradients are for atoms at rest. Vzz is the tensor's principal value of largest size. A coupling is the size of eQVzz/h, for the isotope's tabulated quadrupole moment Q (Stone, IAEA, INDC(NDS)-0833, 2021). A site's number counts its element's sites in the structure's order.", "Spin–orbit coupling is left out, which can move the gradients at and beside Ir. In our tests it moved some heavy elements' by next to nothing, and Bi's in Bi₂Se₃ by over half.", "The gradients are those of the magnetic state, whose order, uneven filling of the orbitals or slight distortion can give a site a gradient or an asymmetry that the structure's symmetry forbids. Where it makes a site's atoms differ, the largest is given. An NQR line leaves out the hyperfine field of that order, which would split it.", "The remaining notes are on the crystal's structure and ground state.", "r²SCAN puts the magnetic metals Cr, Fe and Co too low in energy beside many of their compounds, so one that has been made can seem unstable, most of all where that element is among its competing phases.", "r²SCAN can give a metal moments that are too large, or that the real one lacks, and can choose the wrong order."], "caution": "Some of these results are doubtful; see the notes after them.", "values": {"sites": {"Fe": {"Vzz_1e21_V_per_m2": -0.82, "asymmetry": 0.0}, "Ir1": {"Vzz_1e21_V_per_m2": -1.49, "asymmetry": 0.0, "Vzz_axis": "along c", "isotope": "191Ir", "quadrupole_coupling_size_MHz": 29.4, "highest_NQR_line_MHz": 14.7}, "Ir2": {"Vzz_1e21_V_per_m2": 3.1, "asymmetry": 0.0, "Vzz_axis": "along c", "isotope": "191Ir", "quadrupole_coupling_size_MHz": 61.1, "highest_NQR_line_MHz": 30.6}, "Ir3": {"Vzz_1e21_V_per_m2": -0.45, "asymmetry": 0.0, "Vzz_axis": "along c", "isotope": "191Ir", "quadrupole_coupling_size_MHz": 8.84, "highest_NQR_line_MHz": 4.42}, "Al1": {"Vzz_1e21_V_per_m2": -0.18, "asymmetry": 0.0, "isotope": "27Al", "quadrupole_coupling_size_MHz": 0.633, "highest_NQR_line_MHz": 0.19}, "Al2": {"Vzz_1e21_V_per_m2": 0.02}}}, "structure": {"cell": {"a": 2.988, "c": 15.051}, "sites": [["Fe", "1a", 0, 0, 0], ["Ir", "1d", 0.5, 0.5, 0.5], ["Ir", "2h", 0.5, 0.5, 0.1029], ["Ir", "2h", 0.5, 0.5, 0.3017], ["Al", "2g", 0, 0, 0.1994], ["Al", "2g", 0, 0, 0.4]], "relaxed_in": "r²SCAN", "starting_structure": "a calculated one from the Alexandria database"}, "ground_state": {"method": "r²SCAN", "program": "dft", "energy_above_hull_meV_per_atom": 7, "magnetic_order": "ferromagnetic"}, "notes_on_the_results": {"notes": ["At Ir3, a coarser mesh of k-points changes the gradient by 15%.", "By Löwdin's projections in the DFT code, Ir1's d orbitals hold 8.19 electrons, and dxy + dx²−y² − (dxz + dyz)/2 − dz² is 0.00, with z along the axis of Vzz; Ir2's d orbitals hold 8.19 electrons, and dxy + dx²−y² − (dxz + dyz)/2 − dz² is −0.01, with z along the axis of Vzz; Ir3's d orbitals hold 8.20 electrons, and dxy + dx²−y² − (dxz + dyz)/2 − dz² is 0.00, with z along the axis of Vzz. These counts move charge from anions to cations, so they compare only between sites with like neighbours, and to about 0.03 electron. A positive imbalance makes Vzz more positive, but uneven p orbitals, which aren't counted, often outweigh it.", "The gradient at Ir1, Ir2 and Ir3 is less sure than the known error says.", "At Fe, Al1 and Al2, a coarser mesh of k-points may change the gradient by up to a quarter, or by 0.04 × 10²¹ V/m² where it is small.", "At Al2 the asymmetry comes out as 0.00, and 27Al's coupling and highest NQR line as 0.057 and 0.017 MHz. Only Vzz is given as a value, and it shows only that the gradient is near zero, since in a metal so small a one may be mostly the k-mesh's noise."]}, "run_times": {"this_property": ["r²SCAN single point with electric field gradients (10 atoms, 2,888 k-points, spin-polarised): 41 s on 16 vCPUs (Intel Xeon).", "r²SCAN single point with electric field gradients on a coarser k-mesh as a check (10 atoms, 1,350 k-points, spin-polarised): 6.5 min on 4 vCPUs (Intel Xeon).", "r²SCAN single point (10 atoms, 676 k-points, spin-polarised): 74 s on 4 vCPUs (AMD EPYC).", "Together these used 42 vCPU-minutes."]}}